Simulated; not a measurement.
{"formula": "C35H24N2O14Rh2", "space_group": "P-1", "property": "electric field gradients and quadrupole couplings", "method": {"name": "r²SCAN+rVV10", "program": "dft", "known_error": "In our tests on 74 crystals, 83 quadrupole couplings of various elements lay typically 10% from the measured ones, and within 25% four times in five, though small ones can be far off."}, "notes": ["The gradients are for atoms at rest. Vzz is the tensor's principal value of largest size. A coupling is the size of eQVzz/h, for the isotope's tabulated quadrupole moment Q (Stone, IAEA, INDC(NDS)-0833, 2021). A site's number counts its element's sites in the structure's order.", "Our tests had no ²H, and no ¹⁴N in a molecule. Where water or a CH₃, NH₃ or NH₄ group turns, a measured coupling is an average, and can be far smaller.", "The remaining notes are on the crystal's structure and ground state.", "In our tests on compounds of Rh, Ir, Pd, Pt or Au with oxygen or a halogen, the gap in r²SCAN+rVV10 was typically 30 to 50% narrower than HSE06's, which may itself be too wide."], "caution": "Some of these results are doubtful; see the notes after them.", "values": {"sites": {"N": {"Vzz_1e21_V_per_m2": -7.55, "asymmetry": 0.36, "Vzz_axis": "at 59° to its shortest bond (to C)", "isotope": "14N", "quadrupole_coupling_size_MHz": 3.73, "highest_NQR_line_MHz": 3.14}, "H1": {"Vzz_1e21_V_per_m2": 2.78, "asymmetry": 0.08, "isotope": "2H", "quadrupole_coupling_size_MHz": 0.192, "highest_NQR_line_MHz": 0.148}, "H2": {"Vzz_1e21_V_per_m2": 2.88, "asymmetry": 0.04, "isotope": "2H", "quadrupole_coupling_size_MHz": 0.199, "highest_NQR_line_MHz": 0.151}, "H3": {"Vzz_1e21_V_per_m2": 2.87, "asymmetry": 0.05, "isotope": "2H", "quadrupole_coupling_size_MHz": 0.198, "highest_NQR_line_MHz": 0.151}, "H4": {"Vzz_1e21_V_per_m2": 2.86, "asymmetry": 0.06, "isotope": "2H", "quadrupole_coupling_size_MHz": 0.198, "highest_NQR_line_MHz": 0.151}, "H5": {"Vzz_1e21_V_per_m2": 2.88, "asymmetry": 0.06, "isotope": "2H", "quadrupole_coupling_size_MHz": 0.199, "highest_NQR_line_MHz": 0.153}, "H6": {"Vzz_1e21_V_per_m2": 2.79, "asymmetry": 0.07, "isotope": "2H", "quadrupole_coupling_size_MHz": 0.193, "highest_NQR_line_MHz": 0.148}, "H7": {"Vzz_1e21_V_per_m2": 2.89, "asymmetry": 0.04, "isotope": "2H", "quadrupole_coupling_size_MHz": 0.2, "highest_NQR_line_MHz": 0.152}, "H8": {"Vzz_1e21_V_per_m2": 2.79, "asymmetry": 0.06, "isotope": "2H", "quadrupole_coupling_size_MHz": 0.192, "highest_NQR_line_MHz": 0.147}, "H9": {"Vzz_1e21_V_per_m2": 2.86, "asymmetry": 0.04, "isotope": "2H", "quadrupole_coupling_size_MHz": 0.198, "highest_NQR_line_MHz": 0.15}, "H10": {"Vzz_1e21_V_per_m2": 2.86, "asymmetry": 0.06, "isotope": "2H", "quadrupole_coupling_size_MHz": 0.198, "highest_NQR_line_MHz": 0.151}, "H11": {"Vzz_1e21_V_per_m2": 2.87, "asymmetry": 0.06, "isotope": "2H", "quadrupole_coupling_size_MHz": 0.198, "highest_NQR_line_MHz": 0.152}, "H12": {"Vzz_1e21_V_per_m2": 2.89, "asymmetry": 0.03, "isotope": "2H", "quadrupole_coupling_size_MHz": 0.2, "highest_NQR_line_MHz": 0.151}, "Rh": {"Vzz_1e21_V_per_m2": -16.1, "asymmetry": 0.27}, "C1": {"Vzz_1e21_V_per_m2": -3.57, "asymmetry": 0.03}, "C2": {"Vzz_1e21_V_per_m2": 2.84, "asymmetry": 0.85}, "C3": {"Vzz_1e21_V_per_m2": 3.12, "asymmetry": 0.04}, "C4": {"Vzz_1e21_V_per_m2": 3.35, "asymmetry": 0.06}, "C5": {"Vzz_1e21_V_per_m2": 3.31, "asymmetry": 0.11}, "C6": {"Vzz_1e21_V_per_m2": -3.56, "asymmetry": 0.02}, "C7": {"Vzz_1e21_V_per_m2": 2.78, "asymmetry": 0.83}, "C8": {"Vzz_1e21_V_per_m2": 3.12, "asymmetry": 0.01}, "C9": {"Vzz_1e21_V_per_m2": 2.23, "asymmetry": 0.68}, "C10": {"Vzz_1e21_V_per_m2": 3.09, "asymmetry": 0.05}, "C11": {"Vzz_1e21_V_per_m2": 3.23, "asymmetry": 0.12}, "C12": {"Vzz_1e21_V_per_m2": 3.25, "asymmetry": 0.12}, "C13": {"Vzz_1e21_V_per_m2": 3.26, "asymmetry": 0.66}, "C14": {"Vzz_1e21_V_per_m2": 3.2, "asymmetry": 0.18}, "C15": {"Vzz_1e21_V_per_m2": 2.21, "asymmetry": 0.69}, "C16": {"Vzz_1e21_V_per_m2": 3.3, "asymmetry": 0.11}, "C17": {"Vzz_1e21_V_per_m2": 3.23, "asymmetry": 0.65}, "C18": {"Vzz_1e21_V_per_m2": 3.02, "asymmetry": 0.09}, "O1": {"Vzz_1e21_V_per_m2": 7.27, "asymmetry": 0.1, "isotope": "17O", "quadrupole_coupling_size_MHz": 4.5, "highest_NQR_line_MHz": 1.35}, "O2": {"Vzz_1e21_V_per_m2": 7.13, "asymmetry": 0.07, "isotope": "17O", "quadrupole_coupling_size_MHz": 4.41, "highest_NQR_line_MHz": 1.32}, "O3": {"Vzz_1e21_V_per_m2": 7.27, "asymmetry": 0.06, "isotope": "17O", "quadrupole_coupling_size_MHz": 4.5, "highest_NQR_line_MHz": 1.35}, "O4": {"Vzz_1e21_V_per_m2": 10.2, "asymmetry": 0.69, "isotope": "17O", "quadrupole_coupling_size_MHz": 6.31, "highest_NQR_line_MHz": 1.76}, "O5": {"Vzz_1e21_V_per_m2": 10.2, "asymmetry": 0.67, "isotope": "17O", "quadrupole_coupling_size_MHz": 6.29, "highest_NQR_line_MHz": 1.76}, "O6": {"Vzz_1e21_V_per_m2": 10.1, "asymmetry": 0.68, "isotope": "17O", "quadrupole_coupling_size_MHz": 6.27, "highest_NQR_line_MHz": 1.75}, "O7": {"Vzz_1e21_V_per_m2": 10.1, "asymmetry": 0.65, "isotope": "17O", "quadrupole_coupling_size_MHz": 6.26, "highest_NQR_line_MHz": 1.75}}}, "structure": {"cell": {"a": 9.446, "b": 10.085, "c": 10.994, "alpha": 69.97, "beta": 66.11, "gamma": 62.95}, "sites": [["N", "2i", 0.1487, 0.4863, 0.5072], ["H", "2i", -0.0082, 0.3981, 0.3339], ["H", "2i", -0.0059, 0.9043, 0.6265], ["H", "2i", 0.0503, 0.7083, 0.2607], ["H", "2i", 0.1812, 0.8464, 0.2991], ["H", "2i", 0.2126, 0.0881, 0.1493], ["H", "2i", 0.2643, 0.3739, 0.3464], ["H", "2i", 0.2471, 0.2196, 0.9098], ["H", "2i", 0.2566, 0.1941, 0.6899], ["H", "2i", 0.3642, 0.6741, 0.0872], ["H", "2i", 0.3902, 0.0749, 0.272], ["H", "2i", 0.3988, 0.8045, 0.8463], ["H", "2i", 0.4298, 0.9481, 0.6122], ["Rh", "2i", 0.3769, 0.4897, 0.5041], ["C", "1a", 0, 0, 0], ["C", "2i", 0.0033, 0.5566, 0.5922], ["C", "2i", 0.0478, 0.8937, 0.316], ["C", "2i", 0.0264, 0.1856, 0.704], ["C", "2i", 0.0492, 0.9687, 0.6415], ["C", "2i", 0.1314, 0.5721, 0.9904], ["C", "2i", 0.1455, 0.4297, 0.415], ["C", "2i", 0.1985, 0.1299, 0.678], ["C", "2i", 0.2214, 0.9111, 0.6172], ["C", "2i", 0.3054, 0.1398, 0.0984], ["C", "2i", 0.2958, 0.9932, 0.6338], ["C", "2i", 0.3242, 0.2135, 0.964], ["C", "2i", 0.3242, 0.7621, 0.5751], ["C", "2i", 0.4053, 0.1329, 0.1667], ["C", "2i", 0.4439, 0.2802, 0.8967], ["C", "2i", 0.4556, 0.7273, 0.0346], ["C", "2i", 0.4632, 0.3601, 0.7531], ["C", "2i", 0.4757, 0.8002, 0.8998], ["O", "2i", 0.0311, 0.8863, 0.9728], ["O", "2i", 0.0951, 0.5999, 0.8929], ["O", "2i", 0.1675, 0.5452, 0.0878], ["O", "2i", 0.2483, 0.6939, 0.5619], ["O", "2i", 0.3565, 0.3791, 0.7004], ["O", "2i", 0.4143, 0.5962, 0.3064], ["O", "2i", 0.4802, 0.7135, 0.5557]], "relaxed_in": "r²SCAN+rVV10", "starting_structure": "a measured one from the Crystallography Open Database"}, "ground_state": {"method": "r²SCAN+rVV10", "program": "dft", "energy_above_hull_meV_per_atom": 208, "magnetic_order": "none"}, "notes_on_the_results": {"notes": ["By Löwdin's projections, N's p orbital along the axis of Vzz holds 1.54 electrons, and the two across it 1.17 each on average. These counts move charge from anions to cations, so they compare only between sites with like neighbours, and to about 0.03 electron. In our tests such counts followed large changes of a gradient, but not always those of about 10%.", "Where the asymmetry is near 1, Vzz's sign and axis say little."]}, "run_times": {"this_property": ["r²SCAN+rVV10 single point with electric field gradients (77 atoms, 48 k-points): 42 s on 16 vCPUs (AMD EPYC).", "r²SCAN+rVV10 single point (77 atoms, 48 k-points): 76 s on 16 vCPUs (AMD EPYC).", "Together these used 31 vCPU-minutes."]}}